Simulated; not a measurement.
{"formula": "NiP4O11", "space_group": "P-1", "property": "infrared spectrum", "method": {"name": "r²SCAN+U (U = 2.4 eV on Ni), from the harmonic vibrations at Γ and the Born charges, with those charges from Berry phases, and with the electronic permittivity in HSE06", "program": "dft", "known_error": "In our tests of r²SCAN on 200 measured infrared and Raman lines of 41 crystals, half of the frequencies were within 1.6% and nine in ten within 7%, soft ones worst, but no intensity was compared with a measurement; none of those tests was on a magnet."}, "notes": ["In our tests HSE06's electronic permittivity was 5% below the measured one in MnO, and 7 to 25% below PBEsol+U's in four oxides.", "By symmetry, the optical modes are 96Ag, seen in Raman spectra alone; and 93Au, seen in infrared spectra alone.", "Only a few kinds of bond are examined in naming a mode's motion, so it may also stretch others.", "The lines are at their harmonic, transverse frequencies. Stability away from Γ wasn't calculated. Intensities are areas, averaged over directions and for a mole of the formula as it's written. A relative one has the largest as 100, and is null where symmetry forbids the line. Only the main shares of the kinetic energy are given.", "The remaining notes are on the crystal's structure and ground state.", "A real form can lie above another if it is made at high pressure or temperature. DFT can also misrank two forms, as r²SCAN puts rutile above anatase, and hcp Co above bcc.", "In our tests on oxides of divalent Mn or Ni, the gap in r²SCAN with a U was mostly too narrow, by up to 1.8 eV.", "r²SCAN+U can choose the wrong magnetic order, or give one to a crystal that really has none."], "caution": "Some of these results are doubtful; see the notes after them.", "structure": {"cell": {"a": 9.082, "b": 9.118, "c": 10.604, "alpha": 108.9, "beta": 108.04, "gamma": 91.09}, "sites": [["Ni", "2i", 0.2296, 0.2716, 0.0037], ["Ni", "2i", 0.256, 0.7823, 0.5182], ["P", "2i", 0.0902, 0.9011, 0.257], ["P", "2i", 0.0919, 0.2272, 0.4136], ["P", "2i", 0.0915, 0.4502, 0.2548], ["P", "2i", 0.2399, 0.5725, 0.8892], ["P", "2i", 0.2618, 0.917, 0.0553], ["P", "2i", 0.4139, 0.1088, 0.786], ["P", "2i", 0.435, 0.2498, 0.573], ["P", "2i", 0.442, 0.5915, 0.7268], ["O", "2i", 0.031, 0.7597, 0.5238], ["O", "2i", 0.0607, 0.2008, 0.8103], ["O", "2i", 0.0685, 0.0839, 0.2754], ["O", "2i", 0.0817, 0.3352, 0.1159], ["O", "2i", 0.0878, 0.5203, 0.7557], ["O", "2i", 0.1316, 0.3692, 0.3745], ["O", "2i", 0.1779, 0.8617, 0.1416], ["O", "2i", 0.1953, 0.6, 0.3236], ["O", "2i", 0.1955, 0.0353, 0.9974], ["O", "2i", 0.2023, 0.9099, 0.3945], ["O", "2i", 0.2451, 0.5102, 0.0012], ["O", "2i", 0.2509, 0.2237, 0.5286], ["O", "2i", 0.2617, 0.7584, 0.9354], ["O", "2i", 0.2898, 0.9808, 0.6873], ["O", "2i", 0.313, 0.6476, 0.6381], ["O", "2i", 0.3723, 0.5245, 0.8248], ["O", "2i", 0.3907, 0.2337, 0.9053], ["O", "2i", 0.4059, 0.312, 0.1877], ["O", "2i", 0.436, 0.9707, 0.1513], ["O", "2i", 0.479, 0.4301, 0.6293], ["O", "2i", 0.4886, 0.1955, 0.7029], ["O", "2i", 0.4976, 0.8236, 0.5375]], "relaxed_in": "r²SCAN+U (U = 2.4 eV on Ni)", "starting_structure": "a measured one from the Crystallography Open Database"}, "values": {"infrared_active_lines": 93, "strongest_line_cm-1": 1068, "its_intensity_km_per_mol": 1328, "total_intensity_km_per_mol": 12163, "highest_polar_longitudinal_frequency_cm-1": 1382, "lines": [{"frequency_cm-1": 40, "symmetry": "Ag", "relative_intensity": null, "raman_active": true, "kinetic_energy": "O 77%, P 19%"}, {"frequency_cm-1": 62, "symmetry": "Ag", "relative_intensity": null, "raman_active": true, "kinetic_energy": "O 72%, P 21%"}, {"frequency_cm-1": 66, "symmetry": "Au", "relative_intensity": 0, "raman_active": false, "kinetic_energy": "O 82%"}, {"frequency_cm-1": 68, "symmetry": "Ag", "relative_intensity": null, "raman_active": true, "kinetic_energy": "O 63%, P 23%"}, {"frequency_cm-1": 76, "symmetry": "Ag", "relative_intensity": null, "raman_active": true, "kinetic_energy": "O 64%, P 28%"}, {"frequency_cm-1": 79, "symmetry": "Au", "relative_intensity": 0, "raman_active": false, "kinetic_energy": "O 80%, P 18%"}, {"frequency_cm-1": 86, "symmetry": "Ag", "relative_intensity": null, "raman_active": true, "kinetic_energy": "O 58%, P 23%, Ni 19%"}, {"frequency_cm-1": 87, "symmetry": "Au", "relative_intensity": 0, "raman_active": false, "kinetic_energy": "O 83%, P 16%"}, {"frequency_cm-1": 88, "symmetry": "Ag", "relative_intensity": null, "raman_active": true, "kinetic_energy": "O 64%, P 29%"}, {"frequency_cm-1": 92, "symmetry": "Au", "relative_intensity": 0, "raman_active": false, "kinetic_energy": "O 68%, P 19%"}, {"frequency_cm-1": 94, "symmetry": "Ag", "relative_intensity": null, "raman_active": true, "kinetic_energy": "O 61%, P 22%, Ni 17%"}, {"frequency_cm-1": 100, "symmetry": "Ag", "relative_intensity": null, "raman_active": true, "kinetic_energy": "O 63%, P 21%, Ni 15%"}, {"frequency_cm-1": 106, "symmetry": "Ag", "relative_intensity": null, "raman_active": true, "kinetic_energy": "O 69%, P 22%"}, {"frequency_cm-1": 110, "symmetry": "Au", "relative_intensity": 0, "raman_active": false, "kinetic_energy": "O 72%, P 23%"}, {"frequency_cm-1": 110, "symmetry": "Ag", "relative_intensity": null, "raman_active": true, "kinetic_energy": "O 62%, P 25%"}, {"frequency_cm-1": 114, "symmetry": "Au", "relative_intensity": 0, "raman_active": false, "kinetic_energy": "O 77%, P 16%"}, {"frequency_cm-1": 116, "symmetry": "Ag", "relative_intensity": null, "raman_active": true, "kinetic_energy": "O 56%, P 29%"}, {"frequency_cm-1": 124, "symmetry": "Au", "relative_intensity": 0, "raman_active": false, "kinetic_energy": "O 54%, P 23%, Ni 23%"}, {"frequency_cm-1": 132, "symmetry": "Au", "relative_intensity": 0, "raman_active": false, "kinetic_energy": "O 64%, Ni 21%, P 16%"}, {"frequency_cm-1": 134, "symmetry": "Au", "relative_intensity": 0, "raman_active": false, "kinetic_energy": "O 71%, P 20%"}, {"frequency_cm-1": 141, "symmetry": "Ag", "relative_intensity": null, "raman_active": true, "kinetic_energy": "O 63%, P 22%, Ni 16%"}, {"frequency_cm-1": 147, "symmetry": "Au", "relative_intensity": 0, "raman_active": false, "kinetic_energy": "O 66%, P 23%"}, {"frequency_cm-1": 149, "symmetry": "Ag", "relative_intensity": null, "raman_active": true, "kinetic_energy": "O 70%, P 19%"}, {"frequency_cm-1": 153, "symmetry": "Au", "relative_intensity": 0, "raman_active": false, "kinetic_energy": "O 72%, P 21%"}, {"frequency_cm-1": 156, "symmetry": "Ag", "relative_intensity": null, "raman_active": true, "kinetic_energy": "O 72%, P 26%"}, {"frequency_cm-1": 165, "symmetry": "Ag", "relative_intensity": null, "raman_active": true, "kinetic_energy": "O 61%, Ni 29%"}, {"frequency_cm-1": 166, "symmetry": "Au", "relative_intensity": 0, "raman_active": false, "kinetic_energy": "O 56%, Ni 25%, P 18%"}, {"frequency_cm-1": 169, "symmetry": "Ag", "relative_intensity": null, "raman_active": true, "kinetic_energy": "O 54%, Ni 37%"}, {"frequency_cm-1": 171, "symmetry": "Au", "relative_intensity": 1, "raman_active": false, "kinetic_energy": "O 50%, Ni 35%, P 15%"}, {"frequency_cm-1": 175, "symmetry": "Au", "relative_intensity": 0, "raman_active": false, "kinetic_energy": "O 57%, Ni 27%, P 16%"}, {"frequency_cm-1": 178, "symmetry": "Ag", "relative_intensity": null, "raman_active": true, "kinetic_energy": "O 51%, Ni 37%"}, {"frequency_cm-1": 186, "symmetry": "Ag", "relative_intensity": null, "raman_active": true, "kinetic_energy": "O 66%, Ni 21%"}, {"frequency_cm-1": 188, "symmetry": "Au", "relative_intensity": 0, "raman_active": false, "kinetic_energy": "O 67%, P 21%"}, {"frequency_cm-1": 189, "symmetry": "Au", "relative_intensity": 1, "raman_active": false, "kinetic_energy": "O 49%, Ni 35%, P 16%"}, {"frequency_cm-1": 196, "symmetry": "Ag", "relative_intensity": null, "raman_active": true, "kinetic_energy": "O 58%, Ni 27%, P 15%"}, {"frequency_cm-1": 200, "symmetry": "Au", "relative_intensity": 2, "raman_active": false, "kinetic_energy": "O 60%, Ni 27%"}, {"frequency_cm-1": 203, "symmetry": "Ag", "relative_intensity": null, "raman_active": true, "kinetic_energy": "O 71%, P 19%"}, {"frequency_cm-1": 205, "symmetry": "Ag", "relative_intensity": null, "raman_active": true, "kinetic_energy": "O 66%, P 18%, Ni 16%"}, {"frequency_cm-1": 208, "symmetry": "Au", "relative_intensity": 1, "raman_active": false, "kinetic_energy": "O 62%, Ni 20%, P 18%"}, {"frequency_cm-1": 224, "symmetry": "Ag", "relative_intensity": null, "raman_active": true, "kinetic_energy": "O 59%, Ni 29%"}, {"frequency_cm-1": 224, "symmetry": "Au", "relative_intensity": 1, "raman_active": false, "kinetic_energy": "O 74%, Ni 16%"}, {"frequency_cm-1": 226, "symmetry": "Ag", "relative_intensity": null, "raman_active": true, "kinetic_energy": "O 62%, Ni 28%"}, {"frequency_cm-1": 226, "symmetry": "Au", "relative_intensity": 3, "raman_active": false, "kinetic_energy": "O 51%, Ni 39%"}, {"frequency_cm-1": 230, "symmetry": "Au", "relative_intensity": 1, "raman_active": false, "kinetic_energy": "O 72%, P 16%"}, {"frequency_cm-1": 231, "symmetry": "Ag", "relative_intensity": null, "raman_active": true, "kinetic_energy": "O 71%, P 21%"}, {"frequency_cm-1": 236, "symmetry": "Ag", "relative_intensity": null, "raman_active": true, "kinetic_energy": "O 65%, Ni 21%"}, {"frequency_cm-1": 240, "symmetry": "Ag", "relative_intensity": null, "raman_active": true, "kinetic_energy": "O 69%, Ni 17%"}, {"frequency_cm-1": 242, "symmetry": "Au", "relative_intensity": 3, "raman_active": false, "kinetic_energy": "O 59%, Ni 29%"}, {"frequency_cm-1": 244, "symmetry": "Ag", "relative_intensity": null, "raman_active": true, "kinetic_energy": "O 84%"}, {"frequency_cm-1": 250, "symmetry": "Au", "relative_intensity": 1, "raman_active": false, "kinetic_energy": "O 79%"}, {"frequency_cm-1": 254, "symmetry": "Au", "relative_intensity": 3, "raman_active": false, "kinetic_energy": "O 76%"}, {"frequency_cm-1": 255, "symmetry": "Ag", "relative_intensity": null, "raman_active": true, "kinetic_energy": "O 70%, Ni 18%"}, {"frequency_cm-1": 267, "symmetry": "Au", "relative_intensity": 0, "raman_active": false, "kinetic_energy": "O 64%, Ni 21%, P 15%"}, {"frequency_cm-1": 271, "symmetry": "Au", "relative_intensity": 3, "raman_active": false, "kinetic_energy": "O 69%, Ni 21%"}, {"frequency_cm-1": 274, "symmetry": "Ag", "relative_intensity": null, "raman_active": true, "kinetic_energy": "O 59%, Ni 31%"}, {"frequency_cm-1": 277, "symmetry": "Ag", "relative_intensity": null, "raman_active": true, "kinetic_energy": "O 65%, Ni 24%"}, {"frequency_cm-1": 278, "symmetry": "Au", "relative_intensity": 3, "raman_active": false, "kinetic_energy": "O 78%"}, {"frequency_cm-1": 287, "symmetry": "Au", "relative_intensity": 4, "raman_active": false, "kinetic_energy": "O 69%, Ni 16%, P 15%"}, {"frequency_cm-1": 291, "symmetry": "Au", "relative_intensity": 1, "raman_active": false, "kinetic_energy": "O 79%"}, {"frequency_cm-1": 293, "symmetry": "Ag", "relative_intensity": null, "raman_active": true, "kinetic_energy": "O 83%"}, {"frequency_cm-1": 298, "symmetry": "Au", "relative_intensity": 0, "raman_active": false, "kinetic_energy": "O 90%"}, {"frequency_cm-1": 299, "symmetry": "Ag", "relative_intensity": null, "raman_active": true, "kinetic_energy": "O 76%"}, {"frequency_cm-1": 308, "symmetry": "Ag", "relative_intensity": null, "raman_active": true, "kinetic_energy": "O 81%, P 18%"}, {"frequency_cm-1": 308, "symmetry": "Au", "relative_intensity": 4, "raman_active": false, "kinetic_energy": "O 78%, P 16%"}, {"frequency_cm-1": 311, "symmetry": "Ag", "relative_intensity": null, "raman_active": true, "kinetic_energy": "O 91%"}, {"frequency_cm-1": 313, "symmetry": "Au", "relative_intensity": 0, "raman_active": false, "kinetic_energy": "O 81%"}, {"frequency_cm-1": 314, "symmetry": "Ag", "relative_intensity": null, "raman_active": true, "kinetic_energy": "O 80%, P 17%"}, {"frequency_cm-1": 318, "symmetry": "Ag", "relative_intensity": null, "raman_active": true, "kinetic_energy": "O 83%"}, {"frequency_cm-1": 323, "symmetry": "Au", "relative_intensity": 1, "raman_active": false, "kinetic_energy": "O 77%, P 18%"}, {"frequency_cm-1": 326, "symmetry": "Ag", "relative_intensity": null, "raman_active": true, "kinetic_energy": "O 84%"}, {"frequency_cm-1": 333, "symmetry": "Au", "relative_intensity": 0, "raman_active": false, "kinetic_energy": "O 82%"}, {"frequency_cm-1": 336, "symmetry": "Au", "relative_intensity": 0, "raman_active": false, "kinetic_energy": "O 85%"}, {"frequency_cm-1": 338, "symmetry": "Ag", "relative_intensity": null, "raman_active": true, "kinetic_energy": "O 84%"}, {"frequency_cm-1": 342, "symmetry": "Au", "relative_intensity": 1, "raman_active": false, "kinetic_energy": "O 82%"}, {"frequency_cm-1": 348, "symmetry": "Ag", "relative_intensity": null, "raman_active": true, "kinetic_energy": "O 80%"}, {"frequency_cm-1": 352, "symmetry": "Au", "relative_intensity": 2, "raman_active": false, "kinetic_energy": "O 82%"}, {"frequency_cm-1": 354, "symmetry": "Ag", "relative_intensity": null, "raman_active": true, "kinetic_energy": "O 86%"}, {"frequency_cm-1": 360, "symmetry": "Au", "relative_intensity": 1, "raman_active": false, "kinetic_energy": "O 84%"}, {"frequency_cm-1": 365, "symmetry": "Ag", "relative_intensity": null, "raman_active": true, "kinetic_energy": "O 72%, P 15%"}, {"frequency_cm-1": 372, "symmetry": "Ag", "relative_intensity": null, "raman_active": true, "kinetic_energy": "O 92%"}, {"frequency_cm-1": 373, "symmetry": "Au", "relative_intensity": 0, "raman_active": false, "kinetic_energy": "O 90%"}, {"frequency_cm-1": 377, "symmetry": "Au", "relative_intensity": 2, "raman_active": false, "kinetic_energy": "O 83%"}, {"frequency_cm-1": 382, "symmetry": "Au", "relative_intensity": 2, "raman_active": false, "kinetic_energy": "O 91%"}, {"frequency_cm-1": 386, "symmetry": "Ag", "relative_intensity": null, "raman_active": true, "kinetic_energy": "O 85%"}, {"frequency_cm-1": 388, "symmetry": "Ag", "relative_intensity": null, "raman_active": true, "kinetic_energy": "O 82%, P 17%"}, {"frequency_cm-1": 396, "symmetry": "Ag", "relative_intensity": null, "raman_active": true, "kinetic_energy": "O 84%"}, {"frequency_cm-1": 405, "symmetry": "Au", "relative_intensity": 6, "raman_active": false, "kinetic_energy": "O 87%"}, {"frequency_cm-1": 410, "symmetry": "Ag", "relative_intensity": null, "raman_active": true, "kinetic_energy": "O 63%, P 36%"}, {"frequency_cm-1": 414, "symmetry": "Ag", "relative_intensity": null, "raman_active": true, "kinetic_energy": "O 76%, P 24%"}, {"frequency_cm-1": 415, "symmetry": "Au", "relative_intensity": 25, "raman_active": false, "kinetic_energy": "O 64%, P 35%"}, {"frequency_cm-1": 417, "symmetry": "Au", "relative_intensity": 7, "raman_active": false, "kinetic_energy": "O 79%, P 20%"}, {"frequency_cm-1": 424, "symmetry": "Ag", "relative_intensity": null, "raman_active": true, "kinetic_energy": "O 84%, P 16%"}, {"frequency_cm-1": 426, "symmetry": "Au", "relative_intensity": 4, "raman_active": false, "kinetic_energy": "O 77%, P 22%"}, {"frequency_cm-1": 437, "symmetry": "Au", "relative_intensity": 1, "raman_active": false, "kinetic_energy": "O 84%"}, {"frequency_cm-1": 441, "symmetry": "Ag", "relative_intensity": null, "raman_active": true, "kinetic_energy": "O 75%, P 24%"}, {"frequency_cm-1": 448, "symmetry": "Au", "relative_intensity": 5, "raman_active": false, "kinetic_energy": "O 71%, P 28%"}, {"frequency_cm-1": 452, "symmetry": "Ag", "relative_intensity": null, "raman_active": true, "kinetic_energy": "O 75%, P 24%"}, {"frequency_cm-1": 453, "symmetry": "Au", "relative_intensity": 13, "raman_active": false, "kinetic_energy": "O 74%, P 26%"}, {"frequency_cm-1": 455, "symmetry": "Ag", "relative_intensity": null, "raman_active": true, "kinetic_energy": "O 76%, P 23%"}, {"frequency_cm-1": 461, "symmetry": "Ag", "relative_intensity": null, "raman_active": true, "kinetic_energy": "O 67%, P 32%"}, {"frequency_cm-1": 467, "symmetry": "Ag", "relative_intensity": null, "raman_active": true, "kinetic_energy": "O 72%, P 28%"}, {"frequency_cm-1": 468, "symmetry": "Au", "relative_intensity": 21, "raman_active": false, "kinetic_energy": "O 72%, P 28%"}, {"frequency_cm-1": 469, "symmetry": "Au", "relative_intensity": 3, "raman_active": false, "kinetic_energy": "O 66%, P 34%"}, {"frequency_cm-1": 479, "symmetry": "Ag", "relative_intensity": null, "raman_active": true, "kinetic_energy": "O 75%, P 25%"}, {"frequency_cm-1": 480, "symmetry": "Au", "relative_intensity": 31, "raman_active": false, "kinetic_energy": "O 73%, P 27%"}, {"frequency_cm-1": 481, "symmetry": "Ag", "relative_intensity": null, "raman_active": true, "kinetic_energy": "O 78%, P 21%"}, {"frequency_cm-1": 487, "symmetry": "Ag", "relative_intensity": null, "raman_active": true, "kinetic_energy": "O 74%, P 25%"}, {"frequency_cm-1": 488, "symmetry": "Au", "relative_intensity": 4, "raman_active": false, "kinetic_energy": "O 72%, P 26%"}, {"frequency_cm-1": 494, "symmetry": "Au", "relative_intensity": 3, "raman_active": false, "kinetic_energy": "O 69%, P 29%"}, {"frequency_cm-1": 495, "symmetry": "Ag", "relative_intensity": null, "raman_active": true, "kinetic_energy": "O 72%, P 27%"}, {"frequency_cm-1": 495, "symmetry": "Au", "relative_intensity": 13, "raman_active": false, "kinetic_energy": "O 72%, P 26%"}, {"frequency_cm-1": 503, "symmetry": "Au", "relative_intensity": 3, "raman_active": false, "kinetic_energy": "O 76%, P 23%"}, {"frequency_cm-1": 517, "symmetry": "Ag", "relative_intensity": null, "raman_active": true, "kinetic_energy": "O 71%, P 28%"}, {"frequency_cm-1": 524, "symmetry": "Ag", "relative_intensity": null, "raman_active": true, "kinetic_energy": "O 73%, P 26%"}, {"frequency_cm-1": 525, "symmetry": "Au", "relative_intensity": 8, "raman_active": false, "kinetic_energy": "O 69%, P 30%"}, {"frequency_cm-1": 534, "symmetry": "Ag", "relative_intensity": null, "raman_active": true, "kinetic_energy": "O 67%, P 31%"}, {"frequency_cm-1": 536, "symmetry": "Au", "relative_intensity": 4, "raman_active": false, "kinetic_energy": "O 69%, P 29%"}, {"frequency_cm-1": 544, "symmetry": "Au", "relative_intensity": 12, "raman_active": false, "kinetic_energy": "O 72%, P 27%"}, {"frequency_cm-1": 548, "symmetry": "Ag", "relative_intensity": null, "raman_active": true, "kinetic_energy": "O 74%, P 25%"}, {"frequency_cm-1": 562, "symmetry": "Ag", "relative_intensity": null, "raman_active": true, "kinetic_energy": "O 72%, P 27%"}, {"frequency_cm-1": 565, "symmetry": "Au", "relative_intensity": 3, "raman_active": false, "kinetic_energy": "O 71%, P 26%"}, {"frequency_cm-1": 567, "symmetry": "Ag", "relative_intensity": null, "raman_active": true, "kinetic_energy": "O 68%, P 30%"}, {"frequency_cm-1": 567, "symmetry": "Au", "relative_intensity": 8, "raman_active": false, "kinetic_energy": "O 71%, P 28%"}, {"frequency_cm-1": 579, "symmetry": "Au", "relative_intensity": 2, "raman_active": false, "kinetic_energy": "O 71%, P 27%"}, {"frequency_cm-1": 587, "symmetry": "Ag", "relative_intensity": null, "raman_active": true, "kinetic_energy": "O 74%, P 24%"}, {"frequency_cm-1": 608, "symmetry": "Ag", "relative_intensity": null, "raman_active": true, "kinetic_energy": "O 53%, P 47%"}, {"frequency_cm-1": 611, "symmetry": "Au", "relative_intensity": 3, "raman_active": false, "kinetic_energy": "O 50%, P 49%"}, {"frequency_cm-1": 621, "symmetry": "Au", "relative_intensity": 2, "raman_active": false, "kinetic_energy": "O 51%, P 48%"}, {"frequency_cm-1": 632, "symmetry": "Ag", "relative_intensity": null, "raman_active": true, "kinetic_energy": "P 58%, O 42%"}, {"frequency_cm-1": 686, "symmetry": "Au", "relative_intensity": 8, "raman_active": false, "kinetic_energy": "O 52%, P 48%"}, {"frequency_cm-1": 693, "symmetry": "Ag", "relative_intensity": null, "raman_active": true, "kinetic_energy": "P 53%, O 47%"}, {"frequency_cm-1": 695, "symmetry": "Au", "relative_intensity": 6, "raman_active": false, "kinetic_energy": "P 56%, O 44%"}, {"frequency_cm-1": 700, "symmetry": "Ag", "relative_intensity": null, "raman_active": true, "kinetic_energy": "O 55%, P 45%"}, {"frequency_cm-1": 717, "symmetry": "Ag", "relative_intensity": null, "raman_active": true, "kinetic_energy": "P 57%, O 43%"}, {"frequency_cm-1": 721, "symmetry": "Au", "relative_intensity": 4, "raman_active": false, "kinetic_energy": "P 61%, O 39%", "motion": "stretches P–O"}, {"frequency_cm-1": 726, "symmetry": "Au", "relative_intensity": 1, "raman_active": false, "kinetic_energy": "P 55%, O 45%"}, {"frequency_cm-1": 740, "symmetry": "Ag", "relative_intensity": null, "raman_active": true, "kinetic_energy": "P 56%, O 44%", "motion": "stretches P–O"}, {"frequency_cm-1": 741, "symmetry": "Au", "relative_intensity": 5, "raman_active": false, "kinetic_energy": "P 58%, O 42%", "motion": "stretches P–O"}, {"frequency_cm-1": 749, "symmetry": "Ag", "relative_intensity": null, "raman_active": true, "kinetic_energy": "P 58%, O 42%", "motion": "stretches P–O"}, {"frequency_cm-1": 752, "symmetry": "Au", "relative_intensity": 20, "raman_active": false, "kinetic_energy": "P 63%, O 37%", "motion": "stretches P–O"}, {"frequency_cm-1": 760, "symmetry": "Ag", "relative_intensity": null, "raman_active": true, "kinetic_energy": "P 61%, O 39%", "motion": "stretches P–O"}, {"frequency_cm-1": 766, "symmetry": "Ag", "relative_intensity": null, "raman_active": true, "kinetic_energy": "P 63%, O 37%", "motion": "stretches P–O"}, {"frequency_cm-1": 781, "symmetry": "Au", "relative_intensity": 0, "raman_active": false, "kinetic_energy": "P 64%, O 36%", "motion": "stretches P–O"}, {"frequency_cm-1": 785, "symmetry": "Au", "relative_intensity": 8, "raman_active": false, "kinetic_energy": "P 64%, O 36%", "motion": "stretches P–O"}, {"frequency_cm-1": 789, "symmetry": "Ag", "relative_intensity": null, "raman_active": true, "kinetic_energy": "P 66%, O 34%", "motion": "stretches P–O"}, {"frequency_cm-1": 943, "symmetry": "Ag", "relative_intensity": null, "raman_active": true, "kinetic_energy": "O 80%, P 20%", "motion": "stretches P–O"}, {"frequency_cm-1": 948, "symmetry": "Au", "relative_intensity": 96, "raman_active": false, "kinetic_energy": "O 83%, P 17%", "motion": "stretches P–O"}, {"frequency_cm-1": 960, "symmetry": "Ag", "relative_intensity": null, "raman_active": true, "kinetic_energy": "O 81%, P 19%", "motion": "stretches P–O"}, {"frequency_cm-1": 961, "symmetry": "Au", "relative_intensity": 68, "raman_active": false, "kinetic_energy": "O 75%, P 25%", "motion": "stretches P–O"}, {"frequency_cm-1": 969, "symmetry": "Ag", "relative_intensity": null, "raman_active": true, "kinetic_energy": "O 75%, P 25%", "motion": "stretches P–O"}, {"frequency_cm-1": 992, "symmetry": "Au", "relative_intensity": 12, "raman_active": false, "kinetic_energy": "O 77%, P 23%", "motion": "stretches P–O"}, {"frequency_cm-1": 1002, "symmetry": "Au", "relative_intensity": 31, "raman_active": false, "kinetic_energy": "O 78%, P 22%", "motion": "stretches P–O"}, {"frequency_cm-1": 1025, "symmetry": "Ag", "relative_intensity": null, "raman_active": true, "kinetic_energy": "O 78%, P 22%", "motion": "stretches P–O"}, {"frequency_cm-1": 1028, "symmetry": "Au", "relative_intensity": 9, "raman_active": false, "kinetic_energy": "O 80%, P 20%", "motion": "stretches P–O"}, {"frequency_cm-1": 1045, "symmetry": "Ag", "relative_intensity": null, "raman_active": true, "kinetic_energy": "O 78%, P 22%", "motion": "stretches P–O"}, {"frequency_cm-1": 1055, "symmetry": "Ag", "relative_intensity": null, "raman_active": true, "kinetic_energy": "O 79%, P 21%", "motion": "stretches P–O"}, {"frequency_cm-1": 1068, "symmetry": "Au", "relative_intensity": 100, "raman_active": false, "kinetic_energy": "O 77%, P 23%", "motion": "stretches P–O"}, {"frequency_cm-1": 1078, "symmetry": "Ag", "relative_intensity": null, "raman_active": true, "kinetic_energy": "O 84%, P 16%", "motion": "stretches P–O"}, {"frequency_cm-1": 1086, "symmetry": "Au", "relative_intensity": 21, "raman_active": false, "kinetic_energy": "O 88%", "motion": "stretches P–O"}, {"frequency_cm-1": 1116, "symmetry": "Ag", "relative_intensity": null, "raman_active": true, "kinetic_energy": "O 85%", "motion": "stretches P–O"}, {"frequency_cm-1": 1119, "symmetry": "Au", "relative_intensity": 3, "raman_active": false, "kinetic_energy": "O 96%", "motion": "stretches P–O"}, {"frequency_cm-1": 1125, "symmetry": "Ag", "relative_intensity": null, "raman_active": true, "kinetic_energy": "O 91%", "motion": "stretches P–O"}, {"frequency_cm-1": 1126, "symmetry": "Au", "relative_intensity": 17, "raman_active": false, "kinetic_energy": "O 83%, P 17%", "motion": "stretches P–O"}, {"frequency_cm-1": 1136, "symmetry": "Ag", "relative_intensity": null, "raman_active": true, "kinetic_energy": "O 89%", "motion": "stretches P–O"}, {"frequency_cm-1": 1136, "symmetry": "Au", "relative_intensity": 14, "raman_active": false, "kinetic_energy": "O 86%", "motion": "stretches P–O"}, {"frequency_cm-1": 1146, "symmetry": "Au", "relative_intensity": 18, "raman_active": false, "kinetic_energy": "O 79%, P 21%", "motion": "stretches P–O"}, {"frequency_cm-1": 1147, "symmetry": "Ag", "relative_intensity": null, "raman_active": true, "kinetic_energy": "O 80%, P 20%", "motion": "stretches P–O"}, {"frequency_cm-1": 1167, "symmetry": "Ag", "relative_intensity": null, "raman_active": true, "kinetic_energy": "O 78%, P 22%", "motion": "stretches P–O"}, {"frequency_cm-1": 1168, "symmetry": "Au", "relative_intensity": 24, "raman_active": false, "kinetic_energy": "O 76%, P 24%", "motion": "stretches P–O"}, {"frequency_cm-1": 1172, "symmetry": "Au", "relative_intensity": 2, "raman_active": false, "kinetic_energy": "O 80%, P 20%", "motion": "stretches P–O"}, {"frequency_cm-1": 1176, "symmetry": "Ag", "relative_intensity": null, "raman_active": true, "kinetic_energy": "O 78%, P 22%", "motion": "stretches P–O"}, {"frequency_cm-1": 1176, "symmetry": "Au", "relative_intensity": 0, "raman_active": false, "kinetic_energy": "O 78%, P 22%", "motion": "stretches P–O"}, {"frequency_cm-1": 1179, "symmetry": "Ag", "relative_intensity": null, "raman_active": true, "kinetic_energy": "O 77%, P 23%", "motion": "stretches P–O"}, {"frequency_cm-1": 1279, "symmetry": "Ag", "relative_intensity": null, "raman_active": true, "kinetic_energy": "O 59%, P 41%", "motion": "stretches P–O"}, {"frequency_cm-1": 1280, "symmetry": "Au", "relative_intensity": 50, "raman_active": false, "kinetic_energy": "O 59%, P 41%", "motion": "stretches P–O"}, {"frequency_cm-1": 1289, "symmetry": "Ag", "relative_intensity": null, "raman_active": true, "kinetic_energy": "O 59%, P 41%", "motion": "stretches P–O"}, {"frequency_cm-1": 1295, "symmetry": "Au", "relative_intensity": 6, "raman_active": false, "kinetic_energy": "O 58%, P 42%", "motion": "stretches P–O"}, {"frequency_cm-1": 1304, "symmetry": "Au", "relative_intensity": 27, "raman_active": false, "kinetic_energy": "O 58%, P 42%", "motion": "stretches P–O"}, {"frequency_cm-1": 1305, "symmetry": "Ag", "relative_intensity": null, "raman_active": true, "kinetic_energy": "O 57%, P 43%", "motion": "stretches P–O"}, {"frequency_cm-1": 1307, "symmetry": "Ag", "relative_intensity": null, "raman_active": true, "kinetic_energy": "O 56%, P 44%", "motion": "stretches P–O"}, {"frequency_cm-1": 1317, "symmetry": "Au", "relative_intensity": 72, "raman_active": false, "kinetic_energy": "O 55%, P 45%", "motion": "stretches P–O"}, {"frequency_cm-1": 1323, "symmetry": "Au", "relative_intensity": 50, "raman_active": false, "kinetic_energy": "O 56%, P 44%", "motion": "stretches P–O"}, {"frequency_cm-1": 1323, "symmetry": "Ag", "relative_intensity": null, "raman_active": true, "kinetic_energy": "O 56%, P 44%", "motion": "stretches P–O"}, {"frequency_cm-1": 1325, "symmetry": "Ag", "relative_intensity": null, "raman_active": true, "kinetic_energy": "O 56%, P 44%", "motion": "stretches P–O"}, {"frequency_cm-1": 1329, "symmetry": "Au", "relative_intensity": 6, "raman_active": false, "kinetic_energy": "O 58%, P 42%", "motion": "stretches P–O"}, {"frequency_cm-1": 1335, "symmetry": "Ag", "relative_intensity": null, "raman_active": true, "kinetic_energy": "O 61%, P 39%", "motion": "stretches P–O"}, {"frequency_cm-1": 1356, "symmetry": "Au", "relative_intensity": 5, "raman_active": false, "kinetic_energy": "O 57%, P 43%", "motion": "stretches P–O"}, {"frequency_cm-1": 1371, "symmetry": "Au", "relative_intensity": 3, "raman_active": false, "kinetic_energy": "O 58%, P 42%", "motion": "stretches P–O"}, {"frequency_cm-1": 1385, "symmetry": "Ag", "relative_intensity": null, "raman_active": true, "kinetic_energy": "O 57%, P 43%", "motion": "stretches P–O"}]}, "ground_state": {"method": "r²SCAN+U", "program": "dft", "energy_above_hull_meV_per_atom": 6, "magnetic_order": "ferromagnetic", "kind_of_order_is_decided_in_this_method": false}, "notes_on_the_results": {"notes": ["The second strongest line, at 948 cm⁻¹, is 96% as strong as the strongest, so a small error could make them change places.", "The Born charges, as means over directions and each element's atoms, are 2.39 for Ni, 3.72 for P and −1.57 for O. A line's dipole needn't follow from the mean Born charges, since their principal values run from −3.56 to −0.86 for O.", "The remaining notes are on the crystal's structure and ground state.", "The crystal lies 6 meV per atom above another structure of this formula, a measured one (COD 2003539) in space group P2_1/c.", "The magnetic order is undecided, since the lowest states are too close to rank with confidence."]}, "run_times": {"this_property": ["r²SCAN+U finite-difference Γ-point phonons with their ground state (64 atoms, 18 k-points, spin-polarised): 57 min on 16 vCPUs (AMD EPYC).", "r²SCAN+U single point with Berry-phase polarisation, 193 runs (64 atoms, 3×3×3 k-mesh, spin-polarised): 38 s to 3.6 min each on 16 vCPUs, summing to 6.5 h.", "HSE06 single point (64 atoms, 8 k-points, spin-polarised): 4.0 min on 16 vCPUs (Intel Xeon).", "HSE06 DFPT permittivity and Born charges with their ground state (64 atoms, 8 k-points, further k-points of its own for the field's response, spin-polarised): 39 min on 32 vCPUs (Intel Xeon).", "Together these used 141 vCPU-hours."]}}